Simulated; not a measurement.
{"formula": "Ca(N2H4)2(BH4)2", "space_group": "C2/m", "property": "electronic permittivity and Born charges", "method": {"name": "HSE06 perturbation theory, with the ions held, on the structure from r²SCAN+rVV10", "program": "dft", "known_error": "In our tests of HSE06 on 19 crystals without moments, the electronic permittivity was typically 2% from the measured one, and at worst 35% too low, but no tested crystal was molecular or hydrogen-bonded."}, "notes": ["The indices and the reflectance, at normal incidence, hold well below the gap and above the vibrations, and the polarisability is by Clausius and Mossotti's relation. A single permittivity is a mean over directions, and the single index and the reflectance follow from the mean electronic permittivity. The principal indices are listed lowest first, and the birefringence is their spread.", "Tensors have x along a and y in the plane of a and b, and a Born tensor is that of the atom at its site's listed position, with a row for each direction of the field. An element's sites are numbered in the structure's order.", "The structure's stability wasn't tested in HSE06.", "The remaining notes are on the crystal's structure and ground state.", "The gap in r²SCAN+rVV10 is typically 20 to 30% too narrow, by our tests."], "values": {"electronic_permittivity": 2.57, "refractive_index": 1.6, "principal_refractive_indices": [1.591, 1.594, 1.627], "birefringence": 0.036, "reflectance_below_the_gap": 0.054, "electronic_polarisability_Å3_per_formula_unit": 14.8, "electronic_permittivity_tensor": [[2.65, 0, -0.01], [0, 2.53, 0], [-0.01, 0, 2.54]], "born_charges_e": [{"site": "Ca", "mean": 2.14, "tensor": [[2.41, 0, -0.12], [0, 1.89, 0], [-0.02, 0, 2.13]]}, {"site": "B", "mean": 0.22, "tensor": [[0.23, 0, -0.04], [0, 0.16, 0], [-0.01, 0, 0.27]]}, {"site": "N", "mean": -0.56, "tensor": [[-0.38, -0.04, 0], [0.08, -0.63, -0.17], [-0.11, -0.03, -0.65]]}, {"site": "H1", "mean": -0.34, "tensor": [[-0.26, 0, 0.12], [0, -0.21, 0], [0.15, 0, -0.55]]}, {"site": "H2", "mean": -0.33, "tensor": [[-0.44, 0, -0.27], [0, -0.18, 0], [-0.25, 0, -0.37]]}, {"site": "H3", "mean": 0.3, "tensor": [[0.27, -0.05, 0.07], [-0.02, 0.31, -0.04], [0.07, -0.01, 0.33]]}, {"site": "H4", "mean": 0.3, "tensor": [[0.21, -0.1, 0], [-0.06, 0.39, -0.03], [0.08, -0.08, 0.3]]}, {"site": "H5", "mean": -0.36, "tensor": [[-0.46, 0.2, 0.05], [0.2, -0.43, -0.06], [0.03, -0.04, -0.18]]}]}, "structure": {"cell": {"a": 9.799, "b": 8.539, "c": 4.561, "beta": 109.42}, "sites": [["Ca", "2a", 0, 0, 0], ["B", "4i", 0.2877, 0, 0.0165], ["N", "8j", 0.0479, 0.2095, 0.4087], ["H", "4i", 0.2923, 0, 0.7516], ["H", "4i", 0.4087, 0, 0.2072], ["H", "8j", 0.0456, 0.3181, 0.3124], ["H", "8j", 0.1493, 0.1949, 0.5643], ["H", "8j", 0.224, 0.118, 0.0556]], "relaxed_in": "r²SCAN+rVV10", "starting_structure": "a calculated one from the Materials Cloud three-dimensional crystals database, as copied in the data set Massive Atomic Diversity"}, "ground_state": {"method": "r²SCAN+rVV10", "program": "dft", "energy_above_hull_meV_per_atom": 180, "magnetic_order": "none"}, "run_times": {"this_property": ["HSE06 single point (23 atoms, 18 k-points): 7 s on 16 vCPUs (Intel Xeon).", "HSE06 DFPT permittivity and Born charges with their ground state (23 atoms, 18 k-points, further k-points of its own for the field's response): 22 s on 16 vCPUs (AMD EPYC).", "Together these used 7.7 vCPU-minutes."]}}